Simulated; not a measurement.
{"formula": "Sc2NiSi3", "space_group": "Fmmm", "property": "plasma frequency and Fermi velocity", "method": {"name": "r²SCAN", "program": "The DFT code and BoltzTraP2 26.3.1", "known_error": "In our tests on 28 metals, its plasma frequencies missed the measured ones by 13% in the median and were mostly too high, most of all in the magnets Fe and FeSn, at 1.7 and 2.6 times the measured."}, "notes": ["BoltzTraP2 interpolated the bands from 484 irreducible k-points. The sums over the Fermi surface are at 300 K, without spin–orbit coupling. The plasma frequency is Drude's, unscreened. All electrons are taken to have one mean free path λ, which isn't calculated. Correlations that make electrons heavier are left out."], "structure": {"cell": {"a": 7.496, "b": 7.73, "c": 13.438}, "sites": [["Sc", "8f", 0.25, 0.25, 0.25], ["Sc", "8g", 0.2451, 0, 0], ["Ni", "8i", 0, 0, 0.3328], ["Si", "8i", 0, 0, 0.1711], ["Si", "16m", 0, 0.2413, 0.4144]], "relaxed_in": "r²SCAN", "starting_structure": "a calculated one from the Alexandria database"}, "values": {"plasma_frequency_eV": 3.45, "rms_fermi_velocity_1e5_m_per_s": 4.06, "resistivity_times_mean_free_path_1e-16_ohm_m2": 17.4, "lowest_plasma_frequency_eV": 3.26, "highest_plasma_frequency_eV": 3.74, "resistivity_times_mean_free_path_along_best_axis_1e-16_ohm_m2": 14.8, "resistivity_times_mean_free_path_along_worst_axis_1e-16_ohm_m2": 19.3}, "ground_state": {"method": "r²SCAN", "program": "dft", "energy_above_hull_meV_per_atom": 31, "magnetic_order": "none"}, "notes_on_the_results": {"notes": ["The plasma frequency is 3.74 eV along b, 3.35 along a and 3.26 along c, with a root mean square of 3.45. On their own k-mesh, these sums have 0.45 states per eV and atom at the Fermi level.", "The resistivity times λ is 14.8 × 10⁻¹⁶ Ω m² along b, 18.8 along c and 19.3 along a, with a harmonic mean of 17.4."]}, "run_times": {"this_property": ["r²SCAN single point with band energies, 5 runs (12 atoms, 243 k-points): from 10 s (bands at 79 k-points) to 17 s (bands at 320 k-points) on 16 vCPUs (AMD EPYC), summing to 76 s.", "BoltzTraP2, band interpolation and Boltzmann transport, 3 runs (12 atoms, 5 bands): from 4 s (79 irreducible k-points) to 5 s (484 irreducible k-points) on 4 vCPUs (AMD EPYC), summing to 13 s.", "Together these used 21 vCPU-minutes."]}}